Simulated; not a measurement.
{"formula": "WOF4", "space_group": "P-1", "property": "formation and cohesive energy", "units": {"formation energy": "eV per atom", "cohesive energy": "eV per atom"}, "notes": ["These energies are for 0 K, without zero-point motion, and without spin–orbit coupling unless their method names it.", "The real crystal has rings of four W joined through F, with O and F mixed on outer sites. This is an ordered model of it, in P-1.", "The ground states with a U are in PBE+U (U = 6.2 eV on W).", "A method without structure_from relaxed the crystal itself. Its time sums all of its runs on this crystal, with any search of magnetic orders. A method with structure_from starts from that ground state, whose runs its time leaves out, and so does one with relaxed_again_from, which then relaxes the crystal by its own method. Runs on elements and free atoms, which many crystals share, are mostly left out too. Machines differ, so like runs' times can differ severalfold. K-points are counted before symmetry."], "caution": "Some of these results are doubtful; see the notes after them.", "calculated": {"learned potentials": [{"method": "PET-MAD (a learned potential that was trained on r²SCAN), at its own relaxed structure and not DFT's", "program": "UPET 0.3.1; MACE 0.3.16; ASE 3.30", "values": {"formation energy": -2.767}, "vCPU_hours": 1.5, "longest_run": "The learned potentials MACE-MPA-0, PET-MAD, PET-OMat and PET-OMATPES, relaxation in each (62 atoms): 2.8 min on 4 vCPUs (AMD EPYC)", "time_is_shared_with": ["PET-OMATPES"]}, {"method": "PET-OMATPES (a learned potential that was trained on r²SCAN), at its own relaxed structure and not DFT's", "program": "UPET 0.3.1; MACE 0.3.16; ASE 3.30", "values": {"formation energy": -2.703}, "vCPU_hours": 1.5, "longest_run": "The learned potentials MACE-MPA-0, PET-MAD, PET-OMat and PET-OMATPES, relaxation in each (62 atoms): 2.8 min on 4 vCPUs (AMD EPYC)", "time_is_shared_with": ["PET-MAD"]}], "the local density approximation": [{"method": "LDA", "program": "our DFT code", "notes": ["Its PAW files were made for PBE, and in tests two programs' LDA formation energies typically differed by 0.01 eV per atom, and by 0.02 in oxides."], "values": {"formation energy": -2.769}, "vCPU_hours": 0.42, "longest_run": "Our DFT code, LDA relaxation (24 atoms, 36 k-points, 10 steps): 17 s on 16 vCPUs (AMD EPYC)"}], "GGAs": [{"method": "BLYP", "program": "our DFT code", "caution": "Some of these results are doubtful; see the notes after them.", "values": {"formation energy": -2.745}, "vCPU_hours": 2.5, "longest_run": "Our DFT code, BLYP relaxation, unconverged (24 atoms, 36 k-points, 30 steps): 5.0 min on 16 vCPUs (Intel Xeon)"}, {"method": "PBE", "program": "VASP 6.6.1", "caution": "Some of these results are doubtful; see the notes after them.", "values": {"formation energy": -2.604}}, {"method": "PBE", "program": "our DFT code", "caution": "Some of these results are doubtful; see the notes after them.", "values": {"formation energy": -2.608}, "vCPU_hours": 1.1, "longest_run": "Our DFT code, PBE relaxation (24 atoms, 24 k-points, 11 steps): 78 s on 16 vCPUs (AMD EPYC)"}, {"method": "PBEsol", "program": "our DFT code", "caution": "Some of these results are doubtful; see the notes after them.", "values": {"formation energy": -2.592}, "vCPU_hours": 0.59, "longest_run": "Our DFT code, PBEsol relaxation (24 atoms, 36 k-points, 17 steps): 31 s on 16 vCPUs (AMD EPYC)"}, {"method": "PBEsol", "program": "VASP 6.6.1", "caution": "Some of these results are doubtful; see the notes after them.", "values": {"formation energy": -2.589}}, {"method": "revPBE", "program": "our DFT code", "caution": "Some of these results are doubtful; see the notes after them.", "values": {"formation energy": -2.551}, "vCPU_hours": 0.96, "longest_run": "Our DFT code, revPBE relaxation (24 atoms, 18 k-points, 13 steps): 1.7 min on 16 vCPUs (AMD EPYC)"}, {"method": "RPBE", "program": "our DFT code", "caution": "Some of these results are doubtful; see the notes after them.", "values": {"formation energy": -2.564}, "vCPU_hours": 0.63, "longest_run": "Our DFT code, RPBE relaxation (24 atoms, 36 k-points, 18 steps): 41 s on 16 vCPUs (AMD EPYC)"}], "GGAs with dispersion forces": [{"method": "BEEF-vdW", "program": "VASP 6.6.1", "values": {"formation energy": -2.68}}, {"method": "optB86b-vdW", "program": "VASP 6.6.1", "values": {"formation energy": -2.674}}, {"method": "optB88-vdW", "program": "VASP 6.6.1", "values": {"formation energy": -2.743}}, {"method": "PBE+D3", "program": "our DFT code", "caution": "Some of these results are doubtful; see the notes after them.", "values": {"formation energy": -2.577}, "vCPU_hours": 0.53, "longest_run": "Our DFT code, PBE+D3 single point with band energies (24 atoms, 36 k-points, bands at 114 k-points): 29 s on 16 vCPUs (Intel Xeon)"}, {"method": "rev-vdW-DF2", "program": "VASP 6.6.1", "values": {"formation energy": -2.656}}, {"method": "revPBE+D3", "program": "our DFT code", "caution": "Some of these results are doubtful; see the notes after them.", "values": {"formation energy": -2.484}, "vCPU_hours": 0.42, "longest_run": "Our DFT code, revPBE+D3 single point (24 atoms, 36 k-points, spin-polarised): 24 s on 16 vCPUs (Intel Xeon)"}, {"method": "rVV10", "program": "VASP 6.6.1", "values": {"formation energy": -2.696}}, {"method": "vdW-DF-cx", "program": "VASP 6.6.1", "values": {"formation energy": -2.619}}, {"method": "vdW-DF2", "program": "VASP 6.6.1", "values": {"formation energy": -2.847}}, {"method": "vdW-DF3-opt2", "program": "VASP 6.6.1", "values": {"formation energy": -2.681}}, {"method": "BEEF-vdW, with its ensemble's spread", "program": "VASP 6.6.1", "relaxed_again_from": "r²SCAN+rVV10", "uncertainty_of_the_calculation": {"formation energy": 0.2}, "values": {"formation energy": -2.68}}], "meta-GGAs": [{"method": "LAK", "program": "VASP 6.6.1", "values": {"formation energy": -2.897}}, {"method": "MS2", "program": "VASP 6.6.1", "values": {"formation energy": -2.496}}, {"method": "r²SCAN", "program": "our DFT code", "values": {"formation energy": -2.774, "cohesive energy": 5.16}, "vCPU_hours": 0.59, "longest_run": "Our DFT code, r²SCAN single point (24 atoms, 36 k-points, spin-polarised): 27 s on 16 vCPUs (Intel Xeon)"}, {"method": "r²SCAN", "program": "VASP 6.6.1", "values": {"formation energy": -2.779, "cohesive energy": 5.13}}, {"method": "r²SCAN", "program": "ABINIT 10.8.3", "notes": ["With this program's PAW files, the formation energies of some oxides, nitrides and fluorides lay 0.04 to 0.07 eV per atom from another program's in tests."], "values": {"formation energy": -2.742}}, {"method": "r²SCAN+D3", "program": "our DFT code", "caution": "Some of these results are doubtful; see the notes after them.", "values": {"formation energy": -2.769}, "vCPU_hours": 0.52, "longest_run": "Our DFT code, r²SCAN+D3 relaxation (24 atoms, 36 k-points, 8 steps): 25 s on 16 vCPUs (Intel Xeon)"}, {"method": "r²SCAN+D4", "program": "our DFT code", "values": {"formation energy": -2.781}, "vCPU_hours": 0.51, "longest_run": "Our DFT code, r²SCAN+D4 single point with band energies (24 atoms, 36 k-points, bands at 113 k-points): 38 s on 16 vCPUs (Intel Xeon)"}, {"method": "r²SCAN+rVV10", "program": "our DFT code", "values": {"formation energy": -2.787, "cohesive energy": 5.25}, "vCPU_hours": 0.43, "longest_run": "Our DFT code, r²SCAN+rVV10 relaxation (24 atoms, 36 k-points, 9 steps): 21 s on 16 vCPUs (AMD EPYC)"}, {"method": "SCAN", "program": "VASP 6.6.1", "values": {"formation energy": -2.75}}, {"method": "r²SCAN+rVV10, corrected for spin–orbit coupling", "program": "our DFT code", "structure_from": "r²SCAN+rVV10", "spin_orbit_shift_from": {"formation energy": "r²SCAN+rVV10+SOC in our DFT code", "cohesive energy": "r²SCAN+rVV10+SOC in our DFT code"}, "values": {"formation energy": -2.776, "cohesive energy": 5.18}, "vCPU_hours": 0.062, "longest_run": "Our DFT code, r²SCAN+rVV10+SOC single point with band energies (24 atoms, 24 k-points, bands at 14 k-points): 14 s on 16 vCPUs (AMD EPYC)"}, {"method": "r²SCAN, corrected for spin–orbit coupling", "program": "our DFT code", "structure_from": "r²SCAN", "spin_orbit_shift_from": {"formation energy": "r²SCAN+SOC in our DFT code", "cohesive energy": "r²SCAN+SOC in our DFT code"}, "values": {"formation energy": -2.763, "cohesive energy": 5.09}, "vCPU_hours": 0.062, "longest_run": "Our DFT code, r²SCAN+SOC single point with band energies (24 atoms, 16 k-points, bands at 14 k-points): 14 s on 16 vCPUs (AMD EPYC)"}], "functionals with a Hubbard U": [{"method": "PBE+U", "program": "our DFT code", "is_fitted_to_such_measurements": true, "notes": ["The reference energies of O₂, F₂, Cl₂ and each metal with a U, and most values of U, were fitted to measured formation enthalpies, which may have included this crystal's."], "caution": "Some of these results are doubtful; see the notes after them.", "values": {"formation energy": -2.805}, "vCPU_hours": 0.76, "longest_run": "Our DFT code, PBE+U relaxation (24 atoms, 24 k-points, 13 steps): 61 s on 16 vCPUs (Intel Xeon)"}], "hybrid functionals": [{"method": "B3LYP", "program": "our DFT code", "caution": "Some of these results are doubtful; see the notes after them.", "values": {"formation energy": -2.786}, "vCPU_hours": 3.1, "longest_run": "Our DFT code, B3LYP relaxation (24 atoms, 12 k-points, 25 steps): 7.4 min on 16 vCPUs (Intel Xeon)"}, {"method": "HSE06", "program": "our DFT code", "caution": "Some of these results are doubtful; see the notes after them.", "values": {"formation energy": -2.631}, "vCPU_hours": 1.6, "longest_run": "Our DFT code, HSE06 relaxation (24 atoms, 12 k-points, 12 steps): 84 s on 16 vCPUs (AMD EPYC)"}, {"method": "HSE06", "program": "VASP 6.6.1", "caution": "Some of these results are doubtful; see the notes after them.", "values": {"formation energy": -2.625}}, {"method": "HSE06+D3", "program": "our DFT code", "caution": "Some of these results are doubtful; see the notes after them.", "values": {"formation energy": -2.558}, "vCPU_hours": 0.69, "longest_run": "Our DFT code, HSE06+D3 relaxation (24 atoms, 12 k-points, 8 steps): 40 s on 16 vCPUs (AMD EPYC)"}, {"method": "HSEsol", "program": "our DFT code", "caution": "Some of these results are doubtful; see the notes after them.", "values": {"formation energy": -2.631}, "vCPU_hours": 9.2, "longest_run": "Our DFT code, HSEsol relaxation (24 atoms, 12 k-points, 26 steps): 29 min on 16 vCPUs (AMD EPYC)"}, {"method": "PBE0", "program": "our DFT code", "caution": "Some of these results are doubtful; see the notes after them.", "values": {"formation energy": -2.636}, "vCPU_hours": 1.4, "longest_run": "Our DFT code, PBE0 relaxation (24 atoms, 12 k-points, 12 steps): 66 s on 16 vCPUs (AMD EPYC)"}, {"method": "r²SCAN0", "program": "our DFT code", "values": {"formation energy": -2.756}, "vCPU_hours": 1.2, "longest_run": "Our DFT code, r²SCAN0 relaxation (24 atoms, 12 k-points, 8 steps): 65 s on 16 vCPUs (AMD EPYC)"}, {"method": "r²SCANh", "program": "our DFT code", "values": {"formation energy": -2.765}, "vCPU_hours": 1.1, "longest_run": "Our DFT code, r²SCANh single point with band energies (24 atoms, 16 k-points, bands at 2 k-points): 44 s on 16 vCPUs (Intel Xeon)"}, {"method": "HSE06, corrected for spin–orbit coupling", "program": "our DFT code", "structure_from": "HSE06", "spin_orbit_shift_from": {"formation energy": "r²SCAN+SOC in our DFT code"}, "caution": "Some of these results are doubtful; see the notes after them.", "values": {"formation energy": -2.62}, "vCPU_hours": 1.6, "longest_run": "Our DFT code, HSE06+SOC single point with band energies (24 atoms, 12 k-points, bands at 2 k-points): 2.7 min on 32 vCPUs (AMD EPYC)"}], "the RPA": [{"method": "RPA", "program": "VASP 6.6.1", "structure_from": "r²SCAN+rVV10", "uncertainty_of_the_calculation": {"formation energy": 0.03, "cohesive energy": 0.05}, "notes": ["The RPA's orbitals, r²SCAN's and not PBEsol's, were chosen here partly because they matched measured energies and volumes slightly better, in tests that may have included this crystal."], "values": {"formation energy": -2.55, "cohesive energy": 4.85}}], "quantum Monte Carlo and coupled clusters": [{"method": "diffusion Monte Carlo", "program": "QMCPACK 4.4.0; Quantum ESPRESSO 7.5", "structure_from": "r²SCAN+rVV10", "uncertainty_of_the_calculation": {"cohesive energy": 0.1}, "notes": ["In our tests, compounds of Nb, Mo, Rh, Pd, W and Pt were bound too weakly, by up to 1.5 eV for each such atom, so the cohesive energy of WOF₄ may be up to 0.25 eV per atom too low, beyond its error.", "Spin–orbit coupling, which is left out, lowers the free atoms by about 0.06 eV per atom, by measured or calculated levels, so the cohesive energy of WOF₄ is too high by up to about that much, here and in a functional alike."], "values": {"cohesive energy": 5.06}}]}, "without_a_value": [{"methods": ["AM05 in VASP"], "why": "It gave no result. The electrons did not reach self-consistency."}, {"methods": ["revTPSS in VASP"], "why": "It gave no result. The structure did not settle into a minimum."}, {"methods": ["r²SCAN-L in VASP"], "why": "Our set-up doesn't run it."}, {"methods": ["OFR2 in VASP"], "why": "Our set-up doesn't run it."}, {"methods": ["AFQMC on cohesion"], "why": "Our set-up doesn't run it: Its cell has over 96 electrons to be walked, which is too many for the memory that a run is given here, in the larger basis that a cohesive energy needs."}], "notes_on_the_results": {"notes": ["The starting structure is a guess, made by exchanging O and F in an entry of the Crystallography Open Database, with 24 atoms in the primitive cell."], "notes_on_several_methods": [{"methods": ["BLYP", "PBE", "PBEsol", "revPBE", "RPBE", "PBE+U", "B3LYP", "HSE06", "HSEsol", "PBE0", "HSE06, corrected for spin–orbit coupling"], "note": "Its relaxation moved far from the starting structure, so its bonding may differ from the real crystal's."}, {"methods": ["BLYP", "PBE", "PBEsol", "revPBE", "RPBE", "PBE+U", "B3LYP", "HSE06", "HSEsol", "PBE0", "HSE06, corrected for spin–orbit coupling"], "note": "Its layers, chains or molecules are all but unbound in this functional, so its volume probably depends on where the relaxation stopped."}, {"methods": ["PBE+D3", "revPBE+D3", "r²SCAN+D3", "HSE06+D3"], "note": "D3's coefficients change steeply with this crystal's size, which may have given it a false cell, energy, modulus or magnetic order."}]}}